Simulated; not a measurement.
{"formula": "Sr", "space_group": "Fm-3m", "property": "a calculation that gave no result", "of": "relaxed structure and ground state", "method": {"name": "SCAN", "program": "VASP 6.6.1", "in_general": "The crystal is relaxed with density functional theory in VASP, a plane-wave PAW code, using SCAN, a meta-GGA functional, with spin. DFT starts from a learned potential's guess (PET-MAD or PET-OMat) where that lies near the starting structure, and from the starting structure too where the guess goes far. A few collinear magnetic orders are tried wherever a moment survives, and the relaxation keeps the starting symmetry unless such an order lowers it. All this is at 0 K, for perfectly ordered crystals, without zero-point energy, spin–orbit coupling, a Hubbard U or long-range dispersion forces. VASP gives the energies, forces and stresses, and our own optimiser moves the atoms and the cell, with the stress corrected for the finite cutoff."}, "notes": ["Its times may leave out other runs that it had begun."], "structure": {"relaxed_in": null, "starting_structure": "a measured one from the Crystallography Open Database", "before_relaxation": {"space_group": "Fm-3m", "cell": {"a": 6.085}, "sites": [["Sr", "4a", 0, 0, 0]]}}, "notes_on_the_results": {"notes": ["The electrons did not reach self-consistency."]}, "run_times": {"this_calculation": ["VASP, SCAN single point, with its SCF unconverged, 2 runs (1 atom, 5×5×5 k-mesh, spin-polarised, light settings): 7.1 to 7.8 min each on 4 vCPUs (AMD EPYC).", "VASP, check of an input that wasn't run, unfinished: 2 s on 4 vCPUs (AMD EPYC).", "Together these used 60 vCPU-minutes."]}}